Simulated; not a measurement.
{"formula": "Pd3CuSb", "space_group": "P2_1/m", "property": "Mössbauer parameters", "of": {"nucleus": "121Sb"}, "method": {"name": "r²SCAN", "program": "dft", "known_error": "In our tests its isomer shifts missed 16 measured ones by 0.5 mm/s on average, and its quadrupole couplings missed 83 measured ones of various elements, three of them Sb's, by 10% in the median."}, "notes": ["The parameters are for atoms at rest. Velocities are for the γ ray of 37.13 keV. The coupling is eQVzz, for the ground level's tabulated quadrupole moment Q of −543 mb (Stone, IAEA, INDC(NDS)-0833, 2021).", "The isomer shift is against InSb, from the density at the nucleus by a straight line that is fitted to the measured shifts of 16 sites. In our tests that line put InSb itself at +0.47 mm/s, and not at zero. How well it ranks similar crystals hasn't been tested.", "Spin–orbit coupling is left out, which can move the gradients at and beside Sb. In our tests it moved some heavy elements' by next to nothing, and Bi's in Bi₂Se₃ by over half."], "values": {"sites": {"Sb": {"isomer_shift_mm_per_s": 1.39, "quadrupole_coupling_mm_per_s": -4.9, "Vzz_1e21_V_per_m2": 11.2, "asymmetry": 0.13, "Vzz_axis": "towards a neighbouring Cu"}}}, "structure": {"cell": {"a": 5.275, "b": 4.342, "c": 7.166, "beta": 108.92}, "sites": [["Pd", "2e", 0.1624, 0.25, 0.4888], ["Pd", "2e", 0.3144, 0.25, 0.9216], ["Pd", "2e", 0.7275, 0.25, 0.7289], ["Cu", "2e", 0.9714, 0.25, 0.1041], ["Sb", "2e", 0.6099, 0.25, 0.3029]], "relaxed_in": "r²SCAN", "starting_structure": "a calculated one from the Alexandria database"}, "ground_state": {"method": "r²SCAN", "program": "dft", "energy_above_hull_meV_per_atom": 49, "magnetic_order": "none"}, "notes_on_the_results": {"notes": ["By Löwdin's projections, Sb's valence shell holds 1.58 s and 3.35 p electrons, of which the p orbital along the axis of Vzz holds 1.07 electrons, and the two across it 1.14 each on average. These counts move charge from anions to cations, so they compare only between sites with like neighbours, and to about 0.03 electron. In our tests an imbalance of under 0.2 electron followed the gradient poorly. In a few test crystals an s electron was worth about −19 mm/s of shift, and a p electron +1."]}, "run_times": {"this_property": ["r²SCAN single point with electric field gradients, 2 runs (10 atoms): 28 s (1,260 k-points) and 49 s (2,592 k-points) on 16 vCPUs (AMD EPYC).", "r²SCAN single point (10 atoms, 560 k-points): 23 s on 16 vCPUs (AMD EPYC).", "Together these used 27 vCPU-minutes."]}}